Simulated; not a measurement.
{"formula": "VO2", "space_group": "C2/c", "property": "magnetic ordering temperature, exchange couplings and magnons", "method": {"name": "r²SCAN+U (U = 1 eV on V) fit to collinear orders' energies, with a classical Monte Carlo", "program": "The DFT code and UppASD 6.0.2", "known_error": "On oxides and fluorides with a U it was mostly too low, and came within a quarter of the measured ordering temperature for 7 of 9 in our first test but only 1 of 11 in a second, where it gave 0.1 to 2 times the measured one, and it was far too high for a ferromagnetic iodide."}, "notes": ["The couplings are from the energies of collinear orders, with the relaxed crystal held. 24 runs were made, in cells of up to 36 atoms. The k-meshes have 48 to 108 points.", "The Curie–Weiss temperature is much rougher than an ordering temperature, and can have the wrong sign where couplings compete.", "A coupling's neighbours are the number of such pairs that an atom of its first site has, on average.", "With the same couplings, quantum spins S would have mean-field and Curie–Weiss temperatures (S + 1)/S times as large as these classical ones.", "With a U the couplings and magnons may still be too strong. Classical spins order too low, which can hide that in the temperature.", "An element's sites are numbered as they come in the structure.", "The remaining notes are on the crystal's structure and ground state.", "r²SCAN+U can choose the wrong magnetic order, or give one to a crystal that really has none.", "A U can give moments to a compound with one d electron that really has none, as it does the metal SrVO₃, and VO₂, whose ions really pair."], "caution": "Some of these results are doubtful; see the notes after them.", "structure": {"cell": {"a": 5.517, "b": 8.229, "c": 8.998, "beta": 94.74}, "sites": [["V", "4e", 0, 0.2476, 0.25], ["V", "8f", 0.2442, 0.0624, 0.485], ["O", "8f", 0.0698, 0.0801, 0.1107], ["O", "8f", 0.0889, 0.4232, 0.1098], ["O", "8f", 0.2085, 0.2397, 0.6355]], "relaxed_in": "r²SCAN+U (U = 1 eV on V)", "starting_structure": "a calculated one from the Alexandria database"}, "values": {"curie_temperature_K": 81, "mean_field_temperature_K": 126, "curie_weiss_temperature_K": 126, "model_keeps_the_order": true, "magnon_bandwidth_meV": 113, "spin_wave_stiffness_meV_Å2": 86, "exchange_stiffness_pJ_per_m": 1.0, "mean_spins_with_what_they_induce_μB": {"V2": 1.0, "V1": 1.0}, "chief_couplings": [{"pair": "V2–V1", "distance_Å": 2.85, "neighbours": 1, "J_meV": 3.3}, {"pair": "V2–V1", "distance_Å": 3.09, "neighbours": 1, "J_meV": 3.5}, {"pair": "V2–V1", "distance_Å": 3.7, "neighbours": 1, "J_meV": 9.3}, {"pair": "V2–V1", "distance_Å": 3.81, "neighbours": 1, "J_meV": 1.2}, {"pair": "V2–V2", "distance_Å": 2.92, "neighbours": 1, "J_meV": 10.2}, {"pair": "V2–V2", "distance_Å": 3.0, "neighbours": 1, "J_meV": 2.9}, {"pair": "V2–V2", "distance_Å": 3.1, "neighbours": 1, "J_meV": 3.4}, {"pair": "V2–V2", "distance_Å": 5.15, "neighbours": 1, "J_meV": -2.3}, {"pair": "V1–V1", "distance_Å": 4.95, "neighbours": 4, "J_meV": 0.8}, {"pair": "V1–V1", "distance_Å": 5.08, "neighbours": 2, "J_meV": -1.6}]}, "measured": ["Measured on V2O4 (rutile, P42/mnm): Curie-Weiss temperature -720 K (magnetic susceptibility).", "Measured on VO2 (P42/mnm): Curie-Weiss temperature -629 K (fit above the metal-insulator transition)."], "ground_state": {"method": "r²SCAN+U", "program": "dft", "energy_above_hull_meV_per_atom": 66, "magnetic_order": "ferromagnetic"}, "notes_on_the_results": {"notes": ["They are fitted to E = −Σ J e·e over pairs of unit vectors, so a positive J favours parallel spins. There are 16 couplings, out to 5.2 Å, which take in those of longer bonds. Of the couplings, 6 are too small to tell from none, and taken as none. The fit has no separate term for one bond within that reach, at 5.16 Å, so its coupling is either missing or taken in by others. The fit misses the energies by 0.52 meV per spin, where those energies span 25 meV per spin. With only 7 of the couplings it misses by 1.00, so the others may be standing in for something else, and the results are rough.", "All of one atom's couplings add up to: V2 +31.5, V1 +34.6 meV.", "In the model this order is stable against every small turn, so no spiral, canting or other order lies lower.", "The magnons are from linear spin-wave theory without anisotropy. Their stiffness is the geometric mean of three principal values that run from 57 to 140 meV Å².", "The remaining notes are on the crystal's structure and ground state.", "The crystal's relaxation began in space group P1 with 18 atoms in the primitive cell, and ended within 0.03 Å of the higher symmetry of space group C2/c.", "The crystal lies 66 meV per atom above another structure of this formula, one from our own calculations in space group P2_1/c.", "Another structure of this formula, a measured one (COD 3000344) in space group P2_1/c, lies 57 meV per atom below the crystal."]}, "run_times": {"this_property": ["r²SCAN+U single point, 24 runs (spin-polarised): from 12 s (18 atoms, 108 k-points) to 63 s (36 atoms, 54 k-points) on 16 vCPUs (AMD EPYC), summing to 11 min.", "UppASD, classical Heisenberg Monte Carlo temperature scan with the model's ground state and spin waves (6 spins and 30 couplings per cell, supercells of some thousands of spins): 35 s on 16 vCPUs (AMD EPYC).", "Together these used 3.1 vCPU-hours."]}}